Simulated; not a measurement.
{"formula": "Ba2BiTaO6", "space_group": "C2/m", "property": "vacancy", "of": {"defect": "Ta vacancy", "charge": 0}, "method": {"name": "r²SCAN supercell, relaxed in a fixed cell", "program": "dft", "known_error": "In 25 pure metals the vacancy's energy was 0.3 eV from the measured one on average and up to 1.1 eV off, and five vacancies other than O's in compounds with a gap were 0.2 to 1.1 eV too low; no alloy or metallic compound was checked, and of magnetic compounds only two oxides, whose O vacancies were 0.3 and 0.9 eV too high."}, "notes": ["Only the neutral defect was calculated, though in a crystal with a gap a charged one may cost less.", "The values leave out spin–orbit coupling.", "The remaining notes are on the crystal's structure and ground state.", "With spin–orbit coupling a gap in r²SCAN is usually too narrow, so it needn't be nearer the real one than the gap without."], "structure": {"cell": {"a": 10.462, "b": 6.046, "c": 6.11, "beta": 125.29}, "sites": [["Ba", "4i", 0.2488, 0, 0.7442], ["Bi", "2a", 0, 0, 0], ["Ta", "2d", 0, 0.5, 0.5], ["O", "4i", 0.2712, 0, 0.2073], ["O", "8j", 0.0347, 0.2678, 0.3073]], "relaxed_in": "r²SCAN", "starting_structure": "a calculated one from the Materials Project"}, "values": {"formation_energy_with_its_atom_put_in_its_element_eV": null, "element_as": null, "change_of_net_moment_muB": null}, "ground_state": {"method": "r²SCAN", "program": "dft", "energy_above_hull_meV_per_atom": 10, "magnetic_order": "none"}, "notes_on_the_results": {"notes": ["Its energy isn't settled. One Ba lies 7.1 Å away, about as far as the supercell reaches, yet its bond to one O, which is 6.0 Å from the defect, goes from 3.07 to 3.57 Å. So the distortion may be that of the defect and its copies together, and a lone one's may differ. In a supercell of 60 atoms that repeats every 10.5 Å, the calculation gave 12.58 eV for the vacancy, against bcc Ta (space group Im-3m). The cell's net moment changed by 1.00 μB. A lone vacancy's energy in this crystal may be very different, so nothing here counts as a value. A learned potential (PET-OMat) gave DFT its first guess. Eight further starting structures for DFT had a new bond or two between the vacancy's anions, or one anion moved into the empty site. Those gave no clearly lower form.", "The remaining notes are on the crystal's structure and ground state.", "Without spin–orbit coupling, a wide gap in r²SCAN of an oxide of Bi is typically within about 10% of the measured edge of absorption."]}, "run_times": {"this_property": ["The learned potential PET-OMat, relaxations of a supercell with a vacancy (59 atoms, 1 defect position): 53 s on 16 vCPUs (AMD EPYC).", "r²SCAN relaxation in a fixed cell, 21 runs (6 k-points): from 28 s (59 atoms, 12 steps) to 94 s (59 atoms, spin-polarised, 13 steps) on 16 vCPUs (AMD EPYC), summing to 18 min.", "r²SCAN single point, 26 runs: from 16 s (59 atoms, 6 k-points, spin-polarised) to 96 s (59 atoms, 3×3×3 k-mesh, spin-polarised) on 16 vCPUs, summing to 12 min.", "r²SCAN single point, 2 runs (10 atoms): 8 s (36 k-points) and 14 s (162 k-points) on 4 vCPUs (AMD EPYC).", "Together these used 8.3 vCPU-hours.", "Its runs, timed or not, include those on the perfect crystal, but not any shared ones behind its element's energy."]}}